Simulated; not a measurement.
{"formula": "Cu2AgZn", "space_group": "Cmcm", "property": "relaxed structure and formation energy", "method": {"name": "r²SCAN", "program": "dft", "known_error": "On alloys and other crystals with few anions or none in our tests, it missed measured formation enthalpies by 0.05 eV per atom and volumes by 1.5% on average. Its competing phases and elements may have used any of our builds. Put on one zero, their energies agreed within 0.13 meV per atom in nine of ten, but about one magnetic run in fifty ended in another state."}, "notes": ["A learned potential took the relaxation's first steps, and DFT finished it. No distortion of lower symmetry was looked for, except any that an order of spins or orbitals brings, so the crystal may be unstable against one.", "The hull is built from a list of measured and predicted phases of these elements, in the same method. Most of those were relaxed by a learned potential and then loosely by DFT, which in a few left the potential's cell as it was.", "In our tests the cohesive energies of 22 transition metals missed by 0.4 eV per atom on average, and a compound carries its elements' errors in proportion.", "The states at the Fermi level are averaged over about 0.1 eV.", "The formation energy is relative to fcc Cu, fcc Ag and hcp Zn.", "Our list of phases has no other structure of this formula, so none was compared."], "values": {"formation_energy_eV_per_atom": 0.008, "energy_above_hull_meV_per_atom": 73, "cohesive_energy_eV_per_atom": 3.02, "band_gap_eV": 0.0, "states_at_fermi_level_per_eV_per_atom": 0.25, "unenhanced_sommerfeld_coefficient_mJ_per_K2_per_mol_of_atoms": 0.6, "density_g_per_cm3": 9.29, "volume_Å3_per_atom": 13.42, "magnetic_order": "none", "dimensions_of_bonding": 3, "is_polar": false, "nearest_neighbours_Å": {"Cu–Zn": 2.57, "Ag–Zn": 2.67}, "neighbours": {"Cu": "4 Zn (1 at 2.57, 2 at 2.63 and 1 at 2.81 Å), 4 Cu (3 at 2.61 and 1 at 2.72 Å) and 4 Ag (1 at 2.68, 2 at 2.69 and 1 at 2.70 Å) [anticuboctahedron]", "Ag": "4 Zn (2 at 2.67 and 2 at 2.69 Å) and 8 Cu (2 at 2.68, 4 at 2.69 and 2 at 2.70 Å) [anticuboctahedron]", "Zn": "8 Cu (2 at 2.57, 4 at 2.63 and 2 at 2.81 Å) and 4 Ag (2 at 2.67 and 2 at 2.69 Å) [anticuboctahedron]"}, "shortest_distances_of_other_pairs_Å": {"Zn–Zn": 3.67, "Ag–Ag": 3.75}, "lowest_mixture_of_other_formulas": [{"formula": "Cu3Zn", "space_group": "Pm-3m", "share_of_atoms": 0.579, "formation_energy_eV_per_atom": -0.076, "structure_is_by_analogy": true}, {"formula": "Ag", "share_of_atoms": 0.25}, {"formula": "Cu5Zn8", "space_group": "I-43m", "share_of_atoms": 0.171, "formation_energy_eV_per_atom": -0.126, "structure_is_from": "the Materials Project"}], "energy_above_that_mixture_meV_per_atom": 73}, "structure": {"cell": {"a": 5.327, "b": 9.338, "c": 4.317}, "sites": [["Cu", "8g", 0.2448, 0.0783, 0.25], ["Ag", "4c", 0, 0.3311, 0.25], ["Zn", "4c", 0, 0.8413, 0.25]], "relaxed_in": "r²SCAN", "before_relaxation": {"source": "a calculated one from the Open Quantum Materials Database", "space_group": "Cmcm", "cell": {"a": 5.437, "b": 9.377, "c": 4.367}, "sites": [["Cu", "8g", 0.2418, 0.0798, 0.25], ["Ag", "4c", 0, 0.3348, 0.25], ["Zn", "4c", 0, 0.84, 0.25]]}}, "notes_on_the_results": {"notes": ["No lower state came from starting with parallel spins."]}, "run_times": {"relaxation_and_ground_state": ["The learned potential PET-MAD, first guess at the structure, which DFT may not use (8 atoms): 23 s on 4 vCPUs (Intel Xeon).", "r²SCAN single point, 5 runs (8 atoms): from 6 s (300 k-points, light settings) to 24 s (300 k-points, spin-polarised, light settings) on 4 vCPUs, summing to 63 s.", "r²SCAN relaxation, 2 runs (8 atoms, 7 steps): 15 s (360 k-points) and 31 s (864 k-points) on 16 vCPUs (Intel Xeon).", "r²SCAN single point with band energies (8 atoms, 420 k-points, bands at 352 k-points): 18 s on 16 vCPUs (Intel Xeon).", "Together these used 23 vCPU-minutes."]}}